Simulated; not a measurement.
{"formula": "CsSnI3", "space_group": "Pnma", "property": "relaxed structure and ground state", "method": {"name": "BLYP", "program": "dft", "in_general": "The crystal is relaxed with density functional theory in a plane-wave PAW code, using BLYP, a GGA functional, with spin. DFT starts from a learned potential's guess (PET-MAD or PET-OMat) where that lies near the starting structure, and from the starting structure too where the guess goes far. A few collinear magnetic orders are tried wherever a moment survives, and the relaxation keeps the starting symmetry unless such an order lowers it. All this is at 0 K, for perfectly ordered crystals, without zero-point energy, spin–orbit coupling, a Hubbard U or long-range dispersion forces.", "caveats": ["Spin–orbit coupling, which is left out, may narrow this gap. In our tests on 207 iodides, pooled over methods from PBE and r²SCAN to hybrids and G₀W₀, it took 0.2 eV off the gap in the median, and up to 0.5.", "Two forms have this group. This is the yellow one, and the black perovskite is calculated apart."]}, "values": {"volume_Å3_per_atom": 53.0, "density_g_per_cm3": 3.96, "formation_energy_eV_per_atom": -0.999, "band_gap_eV": 2.21, "least_direct_gap_eV": 2.29, "magnetic_order": "none"}, "structure": {"cell": {"a": 11.655, "b": 4.961, "c": 18.331}, "sites": [["Cs", "4c", 0.0596, 0.25, 0.172], ["Sn", "4c", 0.335, 0.25, 0.94], ["I", "4c", 0.2179, 0.25, 0.7898], ["I", "4c", 0.33, 0.25, 0.5045], ["I", "4c", 0.4923, 0.25, 0.1084]], "relaxed_in": "BLYP", "starting_structure": "a measured one from the Crystallography Open Database", "before_relaxation": {"space_group": "Pnma", "cell": {"a": 10.349, "b": 4.763, "c": 17.684}, "sites": [["Cs", "4c", 0.0862, 0.25, 0.1696], ["Sn", "4c", 0.343, 0.25, 0.937], ["I", "4c", 0.204, 0.25, 0.7913], ["I", "4c", 0.3334, 0.25, 0.4993], ["I", "4c", 0.4694, 0.25, 0.1182]]}}, "measured": ["Measured at 300 K: a = 10.349 Å, b = 4.763 Å and c = 17.684 Å (Chung et al., Journal of the American Chemical Society, 2012; COD 4117956). The relaxed volume is 21.6% larger. In the measured cell, the relaxed fractional coordinates put every atom within 0.30 Å of its measured place."], "notes_on_the_results": {"notes": ["Relaxed CsSnI₃: space group Pnma, 20 atoms in the primitive cell, 53.00 Å³ per atom, 3.96 g/cm³", "Neighbours: Cs has 8 I at 4.10 to 4.20 Å. Sn has 6 I at 3.07 to 3.59 Å [SnI₆ octahedron, uneven bonds, angles 84 to 97°]. I1 has 1 Sn at 3.07 Å and 4 Cs (2 at 4.14 and 2 at 4.19 Å). I2 has 2 Sn at 3.35 Å (95° apart) and 3 Cs (2 at 4.15 and 1 at 4.20 Å). I3 has 3 Sn (2 at 3.31 and 1 at 3.59 Å) and 1 Cs at 4.10 Å.", "Formation energy: −0.999 eV per atom, from bcc Cs (space group Im-3m), grey Sn (space group Fd-3m) and solid I₂ (space group Cmce).", "Magnetism: no moments survive from a start with parallel spins.", "Band gap (BLYP): 2.21 eV, indirect, from a point near k = (0, 0.29, 0) to the zone-boundary point k = (0.5, 0, 0.5). The least direct gap is 2.29 eV, at a point near k = (0.4, 0, 0). Spin–orbit coupling, which is left out, may narrow this gap. In our tests on 207 iodides, pooled over methods from PBE and r²SCAN to hybrids and G₀W₀, it took 0.2 eV off the gap in the median, and up to 0.5. Here k is in the reciprocal axes of the conventional cell."]}, "run_times": {"this_calculation": ["BLYP single point (20 atoms, 12 k-points, spin-polarised): 68 s on 4 vCPUs (Intel Xeon).", "BLYP relaxation, 2 runs (20 atoms, 12 k-points): 52 s (2 steps) and 2.4 min (10 steps) on 4 vCPUs (Intel Xeon).", "BLYP relaxation (20 atoms, 42 k-points, 2 steps): 19 s on 16 vCPUs (Intel Xeon).", "BLYP single point with band energies, 3 runs (20 atoms, 12 k-points): from 16 s (bands at 29 k-points) to 38 s (bands at 16 k-points) on 16 vCPUs (AMD EPYC), summing to 83 s.", "Together these used 45 vCPU-minutes."]}}